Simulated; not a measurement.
{"formula": "Al2TeSeCl2", "space_group": "Cm", "property": "band gap", "method": {"name": "HSE06, without phonons or spin–orbit coupling, but for the values that name the coupling", "program": "dft", "known_error": "In our tests on 150 semiconductors to which it gave 1 to 4 eV, HSE06 missed the measured gap by 0.3 eV on average, and was up to about 1 eV too narrow in ionic ones."}, "notes": ["The change that spin–orbit coupling makes to the gap is from HSE06 made self-consistent with it.", "In our tests on 16 gaps under 4 eV, HSE06 with the coupling was 0.2 eV narrower than measured on average, and it can be 1 eV narrower in an ionic crystal.", "Coordinates of k are in the reciprocal axes of the conventional cell."], "values": {"band_gap_eV": 3.28, "gap_type": "direct", "valence_top_at": "Γ", "conduction_bottom_at": "Γ", "least_direct_gap_eV": 3.28, "band_gap_with_spin_orbit_eV": 3.15, "least_direct_gap_with_spin_orbit_eV": 3.15}, "structure": {"cell": {"a": 14.483, "b": 3.92, "c": 6.773, "beta": 116.82}, "sites": [["Al", "2a", 0, 0, 0], ["Al", "2a", 0.3566, 0, 0.1197], ["Te", "2a", 0.5608, 0, 0.2866], ["Se", "2a", 0.8121, 0, 0.8742], ["Cl", "2a", 0.0516, 0, 0.7547], ["Cl", "2a", 0.2966, 0, 0.3509]], "relaxed_in": "r²SCAN+rVV10", "starting_structure": "a calculated one from the Open Quantum Materials Database"}, "ground_state": {"method": "r²SCAN+rVV10", "program": "dft", "energy_above_hull_meV_per_atom": 34, "band_gap_eV": 2.91, "band_gap_with_spin_orbit_eV": 2.78, "magnetic_order": "none"}, "notes_on_the_results": {"notes": ["The valence bands are as high at the zone-boundary point k = (1, 0, 0), to within 0.01 eV."]}, "run_times": {"this_property": ["HSE06 single point with band energies, 2 runs (6 atoms): 16 s (72 k-points, bands at 5 k-points) and 16 s (36 k-points, bands at 1 k-point) on 16 vCPUs (Intel Xeon).", "HSE06+SOC single point with band energies (6 atoms, 36 k-points, bands at 1 k-point): 60 s on 16 vCPUs (Intel Xeon).", "Together these used 25 vCPU-minutes."]}}